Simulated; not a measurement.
{"kind": "the pinning of a ferroelectric domain wall by a point defect", "material": "AlN", "phase": "wurtzite (P6₃mc), whose non-polar parent has flat hexagonal layers. That phase is assumed, and needn't be the stable one, nor switch in practice", "condition": "on its own relaxed lattice", "wall": "180° wall on (21-30), an IDB* with a kink every 2½ cells, whose step moves those kinks", "defect": "La in place of Al, neutral", "site": "at (0.333, 0.667, 0) of the non-polar parent's cell", "method": "Plane-wave PAW DFT at 0 K, with no applied field and no zero-point energy, in our DFT code, whose builds are named with the runs below. The main method is r²SCAN+rVV10, on whose forces the structures were relaxed. The periodic cell has 216 sites and two walls, and is 27 Å long. Its vectors are held at the clean cell's, midway through a step. The defect repeats every 8.2 Å along the wall, one to 82 Å², and every energy is for that area. One wall was put at 8 places, 1.0 Å apart. At each, the defect began on its own site, wherever the switching had carried that, and its diffusion wasn't searched. Deep in a domain the defect lies 8.5 Å or more from either wall. Each time DFT relaxed it, the learned potential PET-MAD then relaxed 11 shaken copies, and DFT tried the lowest other forms that it found, and those from the wall's other places, if any. A wall's stated distance leaves out any slide or lean of under a fifth of a step. At its lowest place, the host's moves and any empty site count from a clean cell whose wall lies only about there, which can shift them by 0.1 Å or more. A climbing elastic band joins each place to the next. It began on the clean wall's path, and on another too where PET-MAD found a lower one from other orders of the moving rows. The values in r²SCAN, PBEsol, LDA and HSE06 are single points on the main method's structures, stretched to each one's own lattice, which tend to agree better than separate relaxations would. Our DFT code's energies are on a shifted 2×2×1 k-mesh, at a cutoff of 540 eV (510 in HSE06). Its search for lower electronic states was on for each of those points, which were closed shells, without spin.", "numerical_checks": "For 55 cases in AlN, GaN and ZnO, a cell of 1.5 or 2 times the area, with longer columns, changed 54 bindings by 0.012 eV on average (7% of their mean size, and 0.15 eV at most, though some under 0.04 eV rose by half or more), and one by 0.22 eV, or 46% (GaN's N vacancy with a charge of +3, which took another form in the wider cell). But the barrier through the defect, less the clean wall's, fell in 46 of the 47 that have one, on average by about 100% of its mean size, and in nine enough to change its sign. For three defects in PbTiO₃, at 2.25 times the area, those two changes were 27% and 87%. For six at HfO₂'s Pbca wall, at twice the area, they were 7% and 104%, and for a charged vacancy the second changed sign. At another of HfO₂'s (010) walls three bindings fell by 8 to 38%, most for a charged vacancy that had held the wall partway through a step. So barriers, and such bindings, hold only for the cell that is named. Other walls of fluorites, and the niobates, hadn't been compared so. In 16 cases VASP's bindings on the same structures differed by 4% on average. Three times as many shaken copies changed none of 15 defects in AlN, HfO₂ and PbTiO₃ by over 1 meV, but shakes can miss a lower form altogether. Only fluorites can have had such starts, and the method says if they did. ", "series": ["The 180° wall on (21-30), an IDB* with a kink every 2½ cells, whose step moves those kinks, in AlN, on its own relaxed lattice, with a defect at (0.333, 0.667, 0) of the non-polar parent's cell, in a supercell of 216 sites, changing the defect", "The 180° wall on (21-30), an IDB* with a kink every 2½ cells, whose step moves those kinks, in AlN, with La in place of Al, neutral, at (0.333, 0.667, 0) of the non-polar parent's cell, changing the cell's width"], "lab_check": "No measured barrier or binding energy was found, nor any directly measured wall energy, so those are unchecked. The main method met five of six marks on walls' structure and gap, which were set beforehand. At GaN's (10-10) wall one domain's Ga layers lie 7.5 pm along c from the other's N layers, against a measured 8 ± 1 (7% less), and the wall expands by 4.7 pm, against 0 ± 4, which is the miss (1.7% of the planes' spacing; Labat et al., doi:10.1021/acsnano.5b03857). That plane is lower than (11-20), as is seen. The gap there is unchanged within 0.4%, where luminescence suggests a fall of 0.55% (arXiv:1607.04036). That met its mark only barely, so small changes of a gap shouldn't be trusted. In GaN with 31% Sc, the steps between facing columns are 2% larger for the metals, and 15% smaller for N, than those imaged in a film that its authors modelled at that share (arXiv:2312.08645).", "doubts": ["Some of these results are doubtful; see the notes after them."], "frame": "The wall lies in the xy plane, with the domain A above it and B below, and a step moves it upwards, so that B grows. From the non-polar parent, A's cations are shifted against its anions towards +x, and B's towards −x, and at a 90° wall both towards +z as well. A row is a line of atoms along x.", "meanings": "The binding energy is how far the lowest of the wall's places lies below the defect deep in the domain that it prefers. It's about zero or negative for a defect that repels the wall. The highest climb is the largest rise from any place to a later one as the wall passes, where steps beyond those calculated are taken to have the clean barrier.", "binding_energy_eV": {"r²SCAN+rVV10": 0.081, "r²SCAN": 0.082, "PBEsol": 0.064, "LDA": 0.067, "HSE06": 0.073}, "energy_deep_in_B_less_that_deep_in_A_eV": {"r²SCAN+rVV10": 0.0, "r²SCAN": 0.0, "PBEsol": -0.001, "LDA": 0.0, "HSE06": 0.0}, "clean_wall's_barrier_eV": {"r²SCAN+rVV10": 1.025, "r²SCAN": 1.027, "PBEsol": 0.94, "LDA": 0.976, "HSE06": 1.011}, "barrier_of_the_step_through_the_defect_upwards_and_downwards_eV": {"r²SCAN+rVV10": [0.724, 0.794], "r²SCAN": [0.735, 0.803], "PBEsol": [0.662, 0.726], "LDA": [0.684, 0.751], "HSE06": [0.727, 0.795]}, "highest_climb_to_pass_the_defect_upwards_and_downwards_eV": {"r²SCAN+rVV10": [1.276, 1.238], "r²SCAN": [1.28, 1.241], "PBEsol": [1.133, 1.105], "LDA": [1.178, 1.149], "HSE06": [1.238, 1.205]}, "agreement": "The methods agree on the sign of the defect's binding energy to the wall, and span 22% of the largest value. The methods agree on the sign of the barrier of the step through the defect, as the mean of its two directions, less the clean wall's, and span 8% of the largest value. The methods agree on the sign of the highest climb to pass the defect, in the harder direction, less the clean wall's barrier, and span 23% of the largest value.", "as_the_wall_passes": {"states": ["defect deep in A", "wall 3.4 Å below the defect", "top of band 1", "wall 2.4 Å below the defect", "top of band 2", "wall 1.4 Å below the defect", "top of band 3", "wall 0.3 Å below the defect", "top of band 4", "wall 0.7 Å above the defect", "top of band 5", "wall 1.7 Å above the defect", "top of band 6", "wall 2.7 Å above the defect", "top of band 7", "wall 3.7 Å above the defect", "defect deep in B"], "energies_eV": {"r²SCAN+rVV10": [0.0, -0.081, 0.97, 0.091, 1.194, 0.047, 1.069, 0.144, 0.868, 0.074, 1.135, 0.107, 1.155, 0.115, 1.073, -0.044, 0.0], "r²SCAN": [0.0, -0.082, 0.968, 0.087, 1.197, 0.055, 1.078, 0.151, 0.887, 0.083, 1.135, 0.105, 1.155, 0.112, 1.074, -0.044, 0.0], "PBEsol": [0.0, -0.064, 0.9, 0.078, 1.069, -0.001, 0.939, 0.079, 0.741, 0.015, 1.01, 0.087, 1.054, 0.094, 0.972, -0.036, -0.001], "LDA": [0.0, -0.068, 0.934, 0.083, 1.111, 0.005, 0.981, 0.089, 0.774, 0.022, 1.052, 0.093, 1.095, 0.1, 1.011, -0.038, 0.0], "HSE06": [0.0, -0.074, 0.955, 0.081, 1.164, 0.028, 1.038, 0.118, 0.845, 0.049, 1.095, 0.093, 1.134, 0.102, 1.046, -0.04, 0.0]}}, "in_r²SCAN+rVV10": {"clean_wall_energy_mJ_per_m2": 292, "single_domain": {"lattice_Å": {"a": 3.104, "c": 4.973}, "change_of_polarisation_as_the_wall_passes_by_Berry_phases_µC_per_cm2": 269.7}, "deep_in_A": {"La in place of Al": {"distances_to_the_nearest_counter_ions_Å": [2.27, 2.27, 2.28, 2.33, 3.0], "Bader_charge": 1.8}, "furthest_move_of_a_host_atom": "N, by 0.43 Å"}, "deep_in_B": {"La in place of Al": {"distances_to_the_nearest_counter_ions_Å": [2.27, 2.27, 2.28, 2.33, 3.0], "Bader_charge": 1.8}, "furthest_move_of_a_host_atom": "N, by 0.43 Å"}, "at_the_lowest_of_the_wall's_places": {"La in place of Al": {"distances_to_the_nearest_counter_ions_Å": [2.27, 2.28, 2.29, 2.33, 2.99], "Bader_charge": 1.8}, "furthest_move_of_a_host_atom": "N, by 0.45 Å"}}, "from_the_last_filled_level_to_the_first_empty_one_on_the_k-mesh_deep_in_A_deep_in_B_and_at_the_lowest_place_eV": {"r²SCAN+rVV10": [4.96, 4.96, 4.96], "HSE06": [5.9, 5.9, 5.89], "with_the_walls_and_no_defect": {"r²SCAN+rVV10": 5.59, "HSE06": 6.35}}, "structure_in_r²SCAN+rVV10": {"about": "The atoms within 3.9 Å of the defect at the lowest of the wall's places, in Å from it.", "atoms": ["La 0.000 0.000 0.000", "N -0.716 -1.358 1.669", "N -0.710 2.118 0.449", "N -0.746 -0.669 -2.054", "N 2.326 0.016 0.035", "N -2.992 0.014 0.033", "Al -0.029 -2.338 -2.087", "Al -2.563 -0.593 -1.762", "Al -0.026 0.620 -3.119", "Al -2.555 1.855 0.403", "Al 2.619 -0.584 -1.715", "Al -0.014 -2.975 1.138", "Al -2.558 -1.205 1.467", "Al -0.006 3.053 -0.982", "Al 2.616 -1.180 1.432", "Al 2.617 1.817 0.390", "Al -0.001 2.404 2.133", "Al -0.003 -0.623 3.196", "N -0.573 -3.395 -0.648", "N -0.560 2.350 -2.649", "N 1.911 -2.300 -1.990", "N 1.904 0.591 -2.999", "N 1.898 -2.902 1.072", "N 1.895 2.951 -0.962", "N 1.909 2.351 2.067", "N 1.909 -0.586 3.093", "N -0.569 1.166 3.448"]}, "notes_on_the_results": {"doubts": ["The lowest place is at an end of the range, so a deeper one may lie beyond it."]}, "run_times": ["r²SCAN+rVV10 relaxation of the unit cell in our DFT code, with starts or steps proposed by the learned potential PET-MAD, and its Berry phases (4 atoms): 26 s on 8 vCPUs (AMD EPYC).", "r²SCAN+rVV10 relaxations and elastic bands of a clean wall in our DFT code, with starts or steps proposed by the learned potential PET-MAD (108 atoms): 710 s on 8 vCPUs (AMD EPYC).", "r²SCAN+rVV10 single points in our DFT code, with a search for lower electronic states, 2 runs (108 to 216 atoms): 142 to 404 s each on 8 vCPUs (AMD EPYC).", "r²SCAN+rVV10 relaxations and elastic bands of the clean wall in the defect's cell, in our DFT code, with starts or steps proposed by the learned potential PET-MAD (216 atoms): 2,170 s on 16 vCPUs (AMD EPYC).", "r²SCAN+rVV10 relaxations of the defect with the wall at one place, in our DFT code, with starts or steps proposed by the learned potential PET-MAD, 10 runs (216 atoms): 143 to 197 s each on 16 vCPUs (AMD EPYC).", "r²SCAN+rVV10 relaxations in our DFT code, where the defect's forms at the wall's places differed, from each other's (216 atoms): 832 s on 16 vCPUs (AMD EPYC).", "r²SCAN+rVV10 elastic bands of one step of the wall, in our DFT code, with starts or steps proposed by the learned potential PET-MAD, 7 runs (216 atoms): 609 to 1,639 s each on 16 vCPUs (AMD EPYC, Intel Xeon).", "r²SCAN relaxation of the unit cell in our DFT code, with starts or steps proposed by the learned potential PET-MAD, and its Berry phases (4 atoms): 22 s on 8 vCPUs (AMD EPYC).", "r²SCAN single points in our DFT code, with a search for lower electronic states (216 atoms): 356 s on 8 vCPUs (AMD EPYC).", "PBEsol relaxation of the unit cell in our DFT code, with starts or steps proposed by the learned potential PET-MAD, and its Berry phases (4 atoms): 20 s on 8 vCPUs (AMD EPYC).", "PBEsol single points in our DFT code, with a search for lower electronic states (216 atoms): 223 s on 8 vCPUs (AMD EPYC).", "LDA relaxation of the unit cell in our DFT code, with starts or steps proposed by the learned potential PET-MAD, and its Berry phases (4 atoms): 17 s on 8 vCPUs (AMD EPYC).", "LDA single points in our DFT code, with a search for lower electronic states (216 atoms): 212 s on 8 vCPUs (AMD EPYC).", "HSE06 relaxation of the unit cell in our DFT code, with starts or steps proposed by the learned potential PET-MAD (4 atoms): 19 s on 8 vCPUs (AMD EPYC).", "HSE06 single points in our DFT code, with a search for lower electronic states, 2 runs (216 atoms): 95 to 175 s each on one H200.", "r²SCAN+rVV10 single points in our DFT code, with a search for lower electronic states (216 atoms): 606 s on 16 vCPUs (AMD EPYC).", "r²SCAN single points in our DFT code, with a search for lower electronic states (216 atoms): 550 s on 16 vCPUs (AMD EPYC).", "PBEsol single points in our DFT code, with a search for lower electronic states (216 atoms): 416 s on 16 vCPUs (AMD EPYC).", "LDA single points in our DFT code, with a search for lower electronic states (216 atoms): 320 s on 16 vCPUs (AMD EPYC)."]}